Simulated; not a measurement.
{"formula": "SrF", "space_group": "P4/nmm", "property": "Bader charges", "method": {"name": "r²SCAN+rVV10, with Bader's analysis of the density", "program": "our DFT code", "known_error": "In our tests on over 100 crystals, our DFT code's and VASP's mean charges of an element differed by 0.01 e in the median, and by about 0.3 e at most, in perchlorates, where our DFT code's match a calculation with all the electrons."}, "notes": ["A Bader charge is not an oxidation state: in a salt it's usually smaller, and in an alloy it also counts how the atoms share the space.", "Our own script averages the atoms' charges, and gives any maximum of the density on a bond between two like atoms of a non-metal or metalloid to those atoms.", "Electrons between the atoms, as in an electride, count as an atom's unless the density has a maximum there."], "values": {"mean_charges_e": {"Sr": 0.91, "F": -0.9}, "mean_basin_volumes_Å3": {"Sr": 36.8, "F": 16.3}}, "structure": {"origin_choice": 2, "cell": {"a": 4.16, "c": 6.161}, "sites": [["Sr", "2c", 0.25, 0.25, 0.2208], ["F", "2a", 0.75, 0.25, 0]], "relaxed_in": "r²SCAN+rVV10", "starting_structure": "a calculated one from the Alexandria database"}, "ground_state": {"method": "r²SCAN+rVV10", "program": "our DFT code", "energy_above_hull_meV_per_atom": 41, "magnetic_order": "none"}, "run_times": {"this_property": ["Our DFT code, r²SCAN+rVV10 single point with Bader charges (4 atoms, 2,016 k-points): 10 s on 4 vCPUs (AMD EPYC)."]}}